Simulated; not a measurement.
{"formula": "C10H8BiCl3N2", "space_group": "P-1", "property": "band gap under pressure", "method": {"name": "r²SCAN+rVV10, from cells of slightly less and more volume with the shape and atoms relaxed, at 0 K", "program": "dft", "known_error": "In our tests of r²SCAN on nine mostly stiff crystals without moments, the gap's dE/d ln V was on average 1.0 eV from the measured one and its dE/dP 7 meV per GPa, though a soft crystal's error per GPa can be many times that."}, "notes": ["Its molecules, chains or layers are only weakly bound to one another, so the modulus, and any slope per GPa, is rough.", "The slopes leave out spin–orbit coupling, which can change them."], "caution": "The crystal's structure or ground state is in some doubt; see the notes after the results.", "structure": {"cell": {"a": 8.138, "b": 8.661, "c": 9.724, "alpha": 65.48, "beta": 87.13, "gamma": 87.79}, "sites": [["N", "2i", 0.1612, 0.1221, 0.2186], ["N", "2i", 0.2503, 0.3104, 0.7627], ["H", "2i", -0.0143, 0.2631, 0.2794], ["H", "2i", 0.0921, 0.4002, 0.8867], ["H", "2i", 0.1817, 0.4714, 0.2822], ["H", "2i", 0.2882, 0.6034, 0.8998], ["H", "2i", 0.3523, -0.0079, 0.1629], ["H", "2i", 0.3644, 0.5703, 0.3584], ["H", "2i", 0.4237, 0.2371, 0.6381], ["H", "2i", 0.434, 0.8151, 0.8355], ["Bi", "2i", 0.0373, 0.0974, 0.7629], ["C", "2i", 0.1151, 0.2536, 0.2508], ["C", "2i", 0.2142, 0.4122, 0.8332], ["C", "2i", 0.2267, 0.3686, 0.2539], ["C", "2i", 0.3205, 0.1007, 0.1881], ["C", "2i", 0.3251, 0.5257, 0.84], ["C", "2i", 0.3937, 0.3477, 0.2229], ["C", "2i", 0.3995, 0.3199, 0.6957], ["C", "2i", 0.4392, 0.2103, 0.1882], ["C", "2i", 0.4822, 0.5353, 0.772], ["C", "2i", 0.4824, 0.5709, 0.3018], ["Cl", "2i", 0.1221, 0.6871, 0.4583], ["Cl", "2i", 0.1769, 0.8241, 0.0242], ["Cl", "2i", 0.235, 0.0039, 0.6001]], "relaxed_in": "r²SCAN+rVV10", "starting_structure": "a measured one from the Crystallography Open Database"}, "values": {"gap_slope_with_pressure_meV_per_GPa": -90.0, "gap_slope_with_log_volume_eV": 1.2, "least_direct_gap_slope_with_log_volume_eV": 1.2, "hydrostatic_bulk_modulus_GPa": 13.3}, "ground_state": {"method": "r²SCAN+rVV10", "program": "dft", "energy_above_hull_meV_per_atom": 218, "band_gap_eV": 2.7, "band_gap_with_spin_orbit_eV": 2.64, "magnetic_order": "none"}, "notes_on_the_results": {"notes": ["With 2% less and more volume (steps of 0.02 in ln V), and the shape and atoms relaxed, the pressure changes by +0.29 and −0.24 GPa, which is a bulk modulus of 13.3 GPa. Each 1% of volume changes a by 0.22%, b by 0.22% and c by 0.39%, and the angles too.", "The r²SCAN+rVV10 gap changes by −24 meV when squeezed and by +24 meV when stretched, so dE/d ln V is 1.20 eV and dE/dP is −90.0 meV per GPa.", "The least direct gap changes by −25 meV when squeezed and by +24 meV when stretched, so its dE/d ln V is 1.20 eV and its dE/dP is −90.1 meV per GPa.", "The remaining notes are on the crystal's structure and ground state.", "Spin–orbit coupling narrows the gap in r²SCAN+rVV10 little, if at all. In our tests on such compounds of Pb, Bi or Po, that gap was typically 20 to 30% narrower than HSE06's, which may itself be too wide."]}, "run_times": {"this_property": ["r²SCAN+rVV10 relaxation in a fixed cell, 11 runs (48 atoms, 72 k-points): from 27 s (1 step) to 1.7 min (8 steps) on 16 vCPUs (AMD EPYC), summing to 12 min.", "r²SCAN+rVV10 single point with band energies, 3 runs (48 atoms, 3×3×3 k-mesh, bands at 56 k-points): 18 to 28 s each on 16 vCPUs, summing to 68 s.", "Together these used 3.5 vCPU-hours."]}}